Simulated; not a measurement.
{"material": "amorphous SiO₂/largely crystalline HfO₂ with an oxide layer of 50% Al and 50% Hg", "family": "dipole layers between amorphous silica and largely crystalline hafnia", "design": {"dopant": "Hg", "codopant": "Al", "share": 50}, "added_cations_1e14_per_cm2": {"Al": 3.63, "Hg": 3.63}, "method": "Learned potentials made this structure. NEP89 quenched the two films, and PET-MAD relaxed them, and then, with every mass set to 25 u, melted the middle of the stack at 5000 K, held it at 3200 K for 4.5 ps, cooled it to 1400 K in 9 ps and then to 100 K, and relaxed it. r²SCAN at 500 eV (PAW, Γ point, dipole correction) then relaxed it for up to 12 steps, towards 0.12 eV/Å. Atoms tagged 0 stayed where the potentials put them, and those tagged 2 moved as one body. The undoped stacks' and crystalline oxides' values were calculated beforehand in the DFT code, with the same PAW files. A threshold shift is the vacuum step of a blank, which is the same stack with a layer of HfO₂, less this stack's.", "check_against_measurements": "This method missed its check: for six elements, differences between mean shifts were 0.32 V off, where 0.25 was allowed and predicting no change gives 0.44. That supports a large change's direction, and not its size. The other quantities are unchecked. Measured with Al alone, in other stacks: +40 mV for each 10¹⁴/cm² (Suarez-Segovia et al., IEEE Electron Device Letters), and +0.12 V for 0.56 nm of its oxide (Zheng et al., IEEE Transactions on Electron Devices, 2022). No measured shift was compared for Hg.", "limits": "There is no silicon channel, gate metal or fixed charge, and the layer was put at the interface by hand. The potentials have no explicit long-range electrostatics. PET-MAD's energies favour large dipoles more than r²SCAN's do, so it probably exaggerates differences between layers. The slab's free faces can set its gap. The melt's height is fixed by an assumed volume for each oxide, which the added thickness mostly repeats.", "note": "This is one small glass. Its step scatters from glass to glass by 0.6 to 1.2 V, depending on the layer, so only the mean of many is a prediction. A state's shares are as the DFT code divides it among the atoms, and another division would give other shares.", "zero_of_the_shifts": "The blank only adds HfO₂ to HfO₂, which should shift nothing, yet its vacuum step lies 0.26 ± 0.05 V from that of the stack with no layer, for an unknown cause. So the zero of these shifts is unsure by about that much, and those from the blank were mostly more negative than the measured ones.", "threshold_shift_of_all_cells_V": {"mean": -0.323, "standard_error": 0.075, "cells": 103, "mean_from_the_stack_with_no_layer": -0.052}, "r2SCAN": {"vacuum_step_hafnia_less_silica_eV": -1.088, "slab_gap_eV": 1.676, "highest_filled_state_shares": {"Si": 0.0, "O": 0.93, "Hf": 0.04, "Hg": 0.01, "Al": 0.01}, "lowest_empty_state_shares": {"Si": 0.01, "O": 0.48, "Hf": 0.04, "Hg": 0.46, "Al": 0.01}, "threshold_shift_V": -0.331, "largest_force_left_eV_per_angstrom": 1.669, "dopants": {"Al": {"effective_coordination_number": 3.97, "oxygen_bond_angstrom": 1.766, "share_of_its_oxygens_on_Si": 0.4, "share_of_its_oxygens_on_Hf": 0.53}, "Hg": {"effective_coordination_number": 3.03, "oxygen_bond_angstrom": 2.195, "share_of_its_oxygens_on_Si": 0.36, "share_of_its_oxygens_on_Hf": 0.55}}, "Si_O_Si_bridges": 43, "oxygens_on_one_Si": 10, "O_O_bonds": 0}, "structure_from_the_learned_potentials": {"cell_angstrom": [10.5, 10.5, 29.0], "elements": "Si O O Si Si Si Si O O Si Si O Si O O O O O O Si O O Si O O O O Si O Si O Si O O O O O O Si O O O Si O Si O Si Si O Si O Si Si O O Si O O O O O O O Si O Si O O O O O O O O O Hf Hf Hf O O O Hf O Hf O Hf O Hf Hf Hf O O O Hf O O Hf Hf O O Hf Hf O O O Hf O O Hf O O Hf O O O O O Hf Hf O O Hf O O Hf O O Hf Hf O O O O O O O O O O O Hf O O O O O O O Hg Hg Al Hg O O O O Al Al O Hg O Al", "tags": "000110000011010101110110011001011111011101001111100011011110010010101010121212222212222122112112112121211122111211212122112212222111211211211122111111111111111111", "positions_angstrom": [[0.76, 0.581, 6.036], [4.452, 4.374, 8.202], [8.65, 3.185, 6.925], [4.143, 0.13, 12.928], [10.092, 5.303, 10.506], [4.683, 7.5, 6.735], [5.706, 1.906, 6.128], [0.191, 9.733, 6.742], [2.17, 0.05, 5.383], [8.631, 1.666, 6.336], [6.281, 6.882, 10.69], [4.71, 7.106, 10.436], [9.533, 9.768, 7.885], [7.507, 3.015, 11.906], [4.379, 6.017, 6.122], [0.769, 4.845, 11.579], [1.183, 1.844, 6.961], [1.423, 1.353, 10.586], [8.796, 5.289, 11.432], [8.044, 1.473, 12.102], [5.341, 3.475, 5.864], [5.7, 10.016, 9.322], [7.571, 4.616, 12.214], [3.704, 10.429, 7.638], [3.813, 7.754, 8.091], [3.168, 9.603, 13.792], [10.46, 6.908, 10.245], [9.352, 4.511, 7.529], [2.787, 3.875, 6.225], [0.892, 4.719, 13.255], [4.206, 8.718, 5.745], [7.437, 4.012, 15.137], [10.267, 10.162, 9.251], [7.746, 4.881, 13.781], [4.678, 9.755, 11.689], [7.002, 0.506, 11.326], [7.197, 1.58, 5.585], [6.815, 8.346, 11.204], [3.236, 4.278, 9.347], [6.359, 5.571, 11.637], [8.646, 0.603, 7.578], [3.327, 3.53, 10.796], [1.56, 3.396, 7.172], [2.054, 3.38, 8.718], [3.366, 7.249, 9.58], [2.321, 5.052, 14.089], [0.852, 7.955, 11.212], [2.9, 1.94, 10.918], [2.272, 8.131, 10.388], [7.62, 7.162, 7.884], [9.89, 1.242, 5.342], [4.726, 0.668, 8.668], [6.086, 9.777, 10.894], [0.473, 3.168, 13.449], [8.622, 8.436, 7.881], [0.121, 0.376, 10.66], [7.117, 6.655, 9.324], [3.935, 1.344, 9.841], [3.702, 1.933, 15.549], [9.582, 4.357, 9.125], [0.354, 4.46, 6.893], [0.366, 9.512, 11.518], [4.675, 0.869, 5.408], [4.265, 4.461, 6.577], [9.447, 1.277, 11.282], [3.661, 10.243, 6.013], [2.694, 5.78, 9.489], [8.454, 5.859, 7.3], [0.845, 7.431, 12.745], [5.608, 1.663, 7.745], [7.24, 5.03, 16.356], [6.298, 7.531, 6.997], [2.491, 5.218, 19.605], [6.557, 1.516, 23.655], [7.645, 1.314, 19.969], [5.119, 1.515, 22.13], [8.363, 0.489, 15.576], [10.375, 5.01, 22.125], [6.232, 10.264, 21.843], [9.002, 5.009, 23.593], [3.706, 6.77, 21.65], [10.369, 1.514, 22.126], [7.325, 9.724, 18.579], [5.117, 8.516, 22.135], [3.704, 10.268, 21.647], [7.705, 10.263, 23.227], [8.964, 3.255, 21.642], [3.785, 6.845, 19.423], [7.707, 6.762, 23.228], [7.708, 3.26, 23.225], [9.795, 8.492, 20.064], [0.137, 9.832, 17.905], [3.746, 8.52, 23.607], [0.908, 4.896, 18.402], [7.518, 6.904, 18.281], [8.957, 6.765, 21.643], [3.56, 10.112, 19.404], [9.046, 10.282, 19.376], [1.305, 8.515, 23.654], [10.244, 5.072, 20.077], [2.455, 6.765, 23.232], [8.566, 3.082, 19.501], [6.24, 3.263, 21.834], [6.891, 3.043, 18.299], [0.056, 6.777, 18.116], [3.753, 3.435, 19.475], [0.991, 3.262, 21.834], [6.563, 5.011, 23.655], [0.536, 1.526, 17.887], [2.1, 0.721, 18.825], [4.777, 8.486, 20.081], [2.456, 3.262, 23.229], [4.861, 6.507, 17.858], [8.687, 2.949, 15.387], [0.984, 6.764, 21.841], [2.482, 8.309, 18.706], [0.982, 10.266, 21.841], [9.011, 6.669, 19.521], [2.452, 10.266, 23.231], [8.998, 8.515, 23.598], [7.762, 4.948, 19.684], [6.352, 1.028, 18.378], [3.748, 1.515, 23.604], [3.713, 3.261, 21.646], [6.362, 5.091, 18.136], [6.232, 6.766, 21.844], [1.311, 5.012, 23.655], [10.369, 8.515, 22.127], [5.124, 5.012, 22.131], [1.102, 2.743, 16.162], [2.14, 3.132, 18.251], [10.396, 0.832, 15.273], [8.954, 10.265, 21.641], [5.009, 4.985, 20.002], [4.76, 1.587, 19.885], [6.558, 8.514, 23.658], [1.358, 7.915, 15.897], [3.272, 1.399, 12.396], [1.305, 1.518, 23.656], [8.927, 1.075, 17.577], [2.953, 3.556, 16.295], [8.21, 1.014, 13.62], [3.751, 5.014, 23.6], [8.998, 1.509, 23.6], [10.218, 1.515, 19.896], [4.721, 10.387, 17.912], [6.065, 3.242, 14.829], [6.515, 0.943, 16.275], [4.586, 8.837, 15.398], [6.454, 8.252, 17.025], [10.353, 2.633, 14.946], [1.509, 10.365, 14.618], [5.362, 0.55, 13.844], [1.96, 5.388, 16.692], [10.5, 5.62, 14.363], [8.47, 9.038, 15.284], [0.982, 8.283, 17.648], [1.451, 6.251, 15.239], [10.025, 3.433, 18.118], [9.77, 8.063, 14.041], [4.493, 3.823, 17.631], [5.374, 1.708, 15.144]]}, "structure_after_r2SCAN": {"cell_angstrom": [10.5, 10.5, 29.0], "elements": "Si O O Si Si Si Si O O Si Si O Si O O O O O O Si O O Si O O O O Si O Si O Si O O O O O O Si O O O Si O Si O Si Si O Si O Si Si O O Si O O O O O O O Si O Si O O O O O O O O O Hf Hf Hf O O O Hf O Hf O Hf O Hf Hf Hf O O O Hf O O Hf Hf O O Hf Hf O O O Hf O O Hf O O Hf O O O O O Hf Hf O O Hf O O Hf O O Hf Hf O O O O O O O O O O O Hf O O O O O O O Hg Hg Al Hg O O O O Al Al O Hg O Al", "tags": "000110000011010101110110011001011111011101001111100011011110010010101010121212222212222122112112112121211122111211212122112212222111211211211122111111111111111111", "positions_angstrom": [[0.76, 0.581, 6.036], [4.452, 4.374, 8.202], [8.65, 3.185, 6.925], [4.098, 0.047, 12.822], [10.113, 5.292, 10.437], [4.683, 7.5, 6.735], [5.706, 1.906, 6.128], [0.191, 9.733, 6.742], [2.17, 0.05, 5.383], [8.631, 1.666, 6.336], [6.289, 6.852, 10.671], [4.723, 7.006, 10.403], [9.533, 9.768, 7.885], [7.573, 2.975, 11.899], [4.379, 6.017, 6.122], [0.825, 4.748, 11.411], [1.183, 1.844, 6.961], [1.397, 1.34, 10.529], [8.848, 5.301, 11.407], [7.991, 1.377, 12.054], [5.341, 3.475, 5.864], [5.689, 9.976, 9.25], [7.621, 4.578, 12.126], [3.704, 10.429, 7.638], [3.813, 7.754, 8.091], [3.188, 9.553, 13.746], [10.492, 6.898, 10.247], [9.352, 4.511, 7.529], [2.787, 3.875, 6.225], [0.963, 4.468, 13.015], [4.206, 8.718, 5.745], [7.653, 3.904, 14.978], [10.229, 10.108, 9.28], [7.875, 4.907, 13.681], [4.597, 9.705, 11.549], [6.937, 0.51, 11.191], [7.197, 1.58, 5.585], [6.776, 8.327, 11.193], [3.236, 4.271, 9.343], [6.398, 5.535, 11.618], [8.646, 0.603, 7.578], [3.308, 3.512, 10.798], [1.56, 3.396, 7.172], [2.054, 3.38, 8.718], [3.38, 7.224, 9.558], [2.366, 4.835, 13.839], [0.921, 7.915, 11.214], [2.874, 1.913, 10.888], [2.316, 8.12, 10.379], [7.62, 7.162, 7.884], [9.89, 1.242, 5.342], [4.726, 0.668, 8.668], [6.039, 9.742, 10.818], [0.507, 2.946, 13.19], [8.622, 8.436, 7.881], [0.13, 0.332, 10.662], [7.159, 6.637, 9.332], [3.947, 1.342, 9.843], [3.938, 1.751, 15.343], [9.582, 4.357, 9.125], [0.354, 4.46, 6.893], [0.437, 9.474, 11.522], [4.675, 0.869, 5.408], [4.265, 4.461, 6.577], [9.444, 1.178, 11.341], [3.661, 10.243, 6.013], [2.673, 5.77, 9.465], [8.454, 5.859, 7.3], [0.91, 7.375, 12.74], [5.608, 1.663, 7.745], [7.504, 4.899, 16.23], [6.298, 7.531, 6.997], [2.537, 4.928, 19.263], [6.599, 1.2, 23.318], [7.664, 0.966, 19.606], [5.161, 1.199, 21.793], [8.358, 0.02, 15.426], [10.416, 4.694, 21.788], [6.273, 9.948, 21.506], [9.044, 4.693, 23.257], [3.747, 6.454, 21.313], [10.411, 1.198, 21.79], [7.421, 9.472, 18.008], [5.158, 8.2, 21.798], [3.745, 9.952, 21.31], [7.746, 9.947, 22.891], [9.005, 2.939, 21.305], [3.847, 6.55, 19.101], [7.749, 6.446, 22.891], [7.75, 2.944, 22.889], [9.847, 8.195, 19.697], [0.163, 9.529, 17.539], [3.788, 8.204, 23.27], [0.918, 4.606, 18.099], [7.416, 6.708, 18.192], [8.999, 6.449, 21.306], [3.541, 9.777, 19.188], [9.076, 9.962, 19.054], [1.347, 8.199, 23.318], [10.28, 4.781, 19.751], [2.496, 6.449, 22.895], [8.64, 2.754, 19.18], [6.282, 2.947, 21.497], [6.903, 2.772, 18.001], [0.046, 6.48, 17.767], [3.758, 3.186, 19.157], [1.032, 2.946, 21.498], [6.605, 4.695, 23.318], [0.583, 1.242, 17.581], [2.149, 0.36, 18.481], [4.831, 8.174, 19.727], [2.498, 2.946, 22.892], [4.922, 6.366, 17.41], [8.85, 2.835, 15.119], [1.025, 6.448, 21.505], [2.475, 7.998, 18.482], [1.023, 9.95, 21.504], [9.032, 6.379, 19.224], [2.494, 9.95, 22.894], [9.04, 8.198, 23.261], [7.826, 4.62, 19.378], [6.36, 0.777, 18.101], [3.789, 1.199, 23.267], [3.754, 2.945, 21.309], [6.438, 4.828, 17.901], [6.274, 6.449, 21.507], [1.352, 4.696, 23.318], [10.41, 8.199, 21.79], [5.165, 4.696, 21.794], [1.196, 2.291, 15.815], [2.173, 2.825, 17.936], [10.257, 0.474, 14.836], [8.996, 9.949, 21.304], [5.042, 4.75, 19.636], [4.736, 1.23, 19.457], [6.6, 8.198, 23.321], [1.494, 7.616, 15.678], [3.218, 1.335, 12.36], [1.347, 1.202, 23.319], [9.022, 0.85, 17.264], [2.965, 3.273, 16.01], [8.018, 0.815, 13.56], [3.793, 4.697, 23.263], [9.039, 1.193, 23.264], [10.254, 1.19, 19.563], [4.774, 9.848, 17.607], [6.242, 3.221, 14.624], [6.535, 0.823, 16.028], [3.922, 9.593, 15.702], [6.508, 7.928, 16.578], [10.397, 2.235, 14.622], [0.979, 9.573, 13.947], [5.392, 0.44, 13.614], [1.992, 5.086, 16.416], [10.568, 5.395, 14.139], [8.206, 8.512, 15.322], [1.018, 7.976, 17.392], [1.564, 6.0, 14.997], [10.094, 3.139, 17.802], [9.262, 7.116, 14.176], [4.514, 3.643, 17.335], [5.586, 1.669, 14.803]]}, "run_times": ["melt and quench of 2 cells with the learned potential PET-MAD, 64 runs (162 atoms): 2,296 to 6,358 s each on 4 vCPUs (AMD EPYC, Intel Xeon).", "r²SCAN relaxation, 126 runs (162 atoms): 115 to 1,462 s each on 16 vCPUs (AMD EPYC, Intel Xeon).", "HSE06 single point, 4 runs (162 atoms): 617 to 666 s each on 16 vCPUs (AMD EPYC)."]}